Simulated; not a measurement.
{"formula": "MnTa2O6", "space_group": "P4_2/mnm", "property": "refractive index and optical absorption", "method": {"name": "r²SCAN+U by independent particles, moved to HSE06's gap, without excitons, local fields, phonons or spin–orbit coupling", "program": "dft", "known_error": "We have no test on magnets, and in our tests on 54 other crystals with direct gaps over 1.2 eV, it missed the refractive index measured below the gap by 3% on average."}, "notes": ["In a magnet one shift for all transitions is crude, and those within an ion's own shell, which colour many such crystals, are missing.", "The onsets share the error of HSE06's gap. In our tests on 44 magnetic insulators of 3d metals, HSE06 missed the measured gap, mostly an edge of absorption, by 0.7 eV on average, and was usually too wide.", "The remaining notes are on the crystal's structure and ground state.", "In our tests on oxides of divalent Mn or Ni, the gap in r²SCAN with a U was mostly too narrow, by up to 1.8 eV.", "r²SCAN+U can choose the wrong magnetic order, or give one to a crystal that really has none."], "structure": {"cell": {"a": 4.78, "c": 9.317}, "sites": [["Mn", "2a", 0, 0, 0], ["Ta", "4e", 0, 0, 0.3324], ["O", "4f", 0.3151, 0.3151, 0], ["O", "8j", 0.293, 0.293, 0.3182]], "relaxed_in": "r²SCAN+U (U = 1.7 eV on Mn)", "starting_structure": "a calculated one from the Materials Project"}, "values": {"refractive_index_at_long_wavelengths": 2.2, "electronic_permittivity": 4.85, "refractive_index_at_589_nm": 2.29, "refractive_index_at_589_nm_by_polarisation": {"across c": 2.28, "along c": 2.29}, "birefringence_at_long_wavelengths": 0.031, "birefringence_at_589_nm": 0.014, "abbe_number": 18, "onset_of_direct_absorption_at_1_per_μm_eV": 3.46, "onset_above_band_gap_eV": 0.24, "onset_of_direct_absorption_at_10_per_μm_eV": 3.83, "direct_absorption_at_589_nm_per_μm": 0, "efficiency_of_an_ideal_solar_cell_0.5_μm_thick_by_direct_absorption_percent": 1.4}, "measured": ["Measured on MnTa2O6 (manganotantalite, Pbcn): size of the birefringence 0.15 (single crystal, at 589 nm)."], "ground_state": {"method": "r²SCAN+U", "program": "dft", "energy_above_hull_meV_per_atom": 10, "magnetic_order": "antiferromagnetic"}, "notes_on_the_results": {"notes": ["Every transition is moved up by 0.91 eV, which makes the least direct gap 3.22 eV, as in HSE06. That is also its band gap.", "The transition across r²SCAN+U's least direct gap is forbidden or nearly so: its Kane energy 2|p|²/m is under 0.01 eV. The first transition at that point whose mean Kane energy is 1 eV or more lies 1.68 eV higher.", "Some polarisation reaches 1 per μm at 3.45 eV, and at 3.66 eV all of them do, a spread of 0.21 eV. By axis, it is first reached at 3.45 eV across c and 3.66 eV along c.", "Up to 10 eV, the mean ε₂, smoothed by 0.1 eV, has peaks of 3.1 at 4.1 eV and 5.8 at 6.0 eV.", "The remaining notes are on the crystal's structure and ground state.", "The crystal lies 10 meV per atom above another structure of this formula, a measured one (COD 8103683) in space group Pbcn."]}, "run_times": {"this_property": ["HSE06 single point with band energies (36 atoms, 45 k-points, bands at 9 k-points, spin-polarised): 2.1 min on 32 vCPUs (AMD EPYC).", "r²SCAN+U single point with independent-particle optics (36 atoms, 96 k-points, 311 bands, k·p interpolation between the k-points, spin-polarised): 4.4 min on 16 vCPUs (AMD EPYC).", "r²SCAN+U single point with independent-particle optics (36 atoms, 96 k-points, 1 k-point for the optics, 109 empty bands, spin-polarised): 87 s on 16 vCPUs (AMD EPYC).", "Together these used 2.7 vCPU-hours."]}}